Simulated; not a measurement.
{"formula": "Li6CdPb", "space_group": "R-3m", "property": "relaxed structure and formation energy", "method": {"name": "r²SCAN", "program": "dft", "known_error": "On alloys and other crystals with few anions or none in our tests, it missed measured formation enthalpies by 0.05 eV per atom and volumes by 1.5% on average. Its competing phases and elements may have used any of our builds. Put on one zero, their energies agreed within 0.13 meV per atom in nine of ten, but about one magnetic run in fifty ended in another state."}, "notes": ["A learned potential took the relaxation's first steps, and DFT finished it. No distortion of lower symmetry was looked for, except any that an order of spins or orbitals brings, so the crystal may be unstable against one.", "The values with spin–orbit coupling rest on a further run, with no atom moved. All the others leave it out.", "The hull is built from a list of measured and predicted phases of these elements, in the same method. Most of those were relaxed by a learned potential and then loosely by DFT, which in a few left the potential's cell as it was.", "Without spin–orbit coupling, which lowers free atoms of Tl, Pb, Bi and Po, the cohesive energy is too high.", "The states at the Fermi level are averaged over about 0.1 eV.", "A label such as Li1 counts that element's sites, in the structure's order.", "The formation energy is relative to bcc Li, hcp Cd and fcc Pb.", "Our list of phases has no other structure of this formula, so none was compared."], "structure": {"cell": {"a": 4.716, "c": 22.98}, "sites": [["Li", "6c", 0, 0, 0.1261], ["Li", "6c", 0, 0, 0.2452], ["Li", "6c", 0, 0, 0.375], ["Cd", "3a", 0, 0, 0], ["Pb", "3b", 0, 0, 0.5]], "relaxed_in": "r²SCAN", "before_relaxation": {"source": "a calculated one from the Alexandria database", "space_group": "R-3m", "cell": {"a": 4.719, "c": 23.015}, "sites": [["Li", "6c", 0, 0, 0.1246], ["Li", "6c", 0, 0, 0.2454], ["Li", "6c", 0, 0, 0.3745], ["Cd", "3a", 0, 0, 0], ["Pb", "3b", 0, 0, 0.5]]}}, "values": {"formation_energy_eV_per_atom": -0.287, "energy_above_hull_meV_per_atom": 19, "cohesive_energy_eV_per_atom": 1.96, "band_gap_eV": 0.0, "states_at_fermi_level_per_eV_per_atom": 0.33, "unenhanced_sommerfeld_coefficient_mJ_per_K2_per_mol_of_atoms": 0.78, "density_g_per_cm3": 4.07, "volume_Å3_per_atom": 18.44, "magnetic_order": "none", "formation_energy_with_spin_orbit_eV_per_atom": -0.296, "band_gap_with_spin_orbit_eV": 0.0, "states_at_fermi_level_with_spin_orbit_per_eV_per_atom": 0.31, "dimensions_of_bonding": 3, "is_polar": false, "nearest_neighbours_Å": {"Li–Li": 2.74, "Li–Pb": 2.87, "Li–Cd": 2.89}, "neighbours": {"Li1": "10 Li (4 at 2.74 to 2.86 and 6 at 3.30 to 3.34 Å), 3 Pb at 2.88 Å and 1 Cd at 2.90 Å", "Li2": "8 Li at 2.74 to 2.98 Å, 3 Pb at 3.27 Å and 3 Cd at 3.39 Å", "Li3": "1 Pb at 2.87 Å, 3 Cd at 2.89 Å and 10 Li at 2.92 to 3.34 Å", "Cd": "14 Li (6 at 2.89, 2 at 2.90 and 6 at 3.39 Å)", "Pb": "14 Li (2 at 2.87, 6 at 2.88 and 6 at 3.27 Å)"}, "lowest_mixture_of_other_formulas": [{"formula": "Li17Pb4", "space_group": "F-43m", "share_of_atoms": 0.656, "formation_energy_eV_per_atom": -0.354, "structure_is_from": "the Materials Project"}, {"formula": "Li5Cd2", "space_group": "C2/m", "share_of_atoms": 0.175, "formation_energy_eV_per_atom": -0.187, "structure_is_from": "Alexandria"}, {"formula": "Li5Cd4", "space_group": "P-3m1", "share_of_atoms": 0.169, "formation_energy_eV_per_atom": -0.244, "structure_is_from": "Alexandria"}], "energy_above_that_mixture_meV_per_atom": 19}, "notes_on_the_results": {"notes": ["The relaxed crystal is itself among the listed phases, one from Alexandria.", "No moments survive from a start with parallel spins."]}, "run_times": {"relaxation_and_ground_state": ["The learned potential PET-MAD, first guess at the structure, which DFT may not use (8 atoms): 15 s on 4 vCPUs (AMD EPYC).", "r²SCAN single point, 4 runs (8 atoms): from 7 s (256 k-points, light settings) to 18 s (256 k-points, spin-polarised, light settings) on 4 vCPUs (Intel Xeon), summing to 50 s.", "r²SCAN relaxation (8 atoms, 256 k-points, 5 steps): 15 s on 4 vCPUs (Intel Xeon).", "r²SCAN single point with band energies (8 atoms, 338 k-points, bands at 154 k-points): 7 s on 16 vCPUs (Intel Xeon).", "r²SCAN single point with density of states (8 atoms, 108 k-points, 864-point k-mesh for the density of states): 16 s on 4 vCPUs (Intel Xeon).", "r²SCAN+SOC single point with density of states (8 atoms, 108 k-points, 864-point k-mesh for the density of states): 9 s on 16 vCPUs (Intel Xeon).", "Together these used 11 vCPU-minutes."]}}